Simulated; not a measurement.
{"fragment": "OH", "formula": "HO", "face": "θ-CuAl₂(101)", "about": "Part of a network of reactions for the thermal atomic layer deposition of CuAl2 on itself. The slab was cut from the crystal at rev-vdW-DF2's lattice (a = 6.044, c = 4.870 Å), and is 6.3 Å thick, with its lowest 42% of atoms held and Al and Cu outermost. In rev-vdW-DF2 its surface energy is 20% above that of the lowest face that was tried, (001), at chemical potentials midway between those of the film's equilibria with its two neighbouring solids. In rev-vdW-DF2's tests of this slab with Cl, CO and an adatom, a finer k-mesh than the energies' moved an energy of adsorption by up to 0.03 eV (2.5%), a wider cell (where the site was the same) by 0.01 eV (1.1%), and more held layers by 0.11 eV (10.4%), where the percentages are of those energies' mean size. By rev-vdW-DF2's static energies this ending would take up more Al even at the film's Al-poor limit, so a lone fragment here binds to a face that would probably be partly covered. The film is taken to be this form of the crystal, though it may grow in another, or be amorphous.", "method": "Plane-wave PAW DFT. rev-vdW-DF2 made the structures and vibrations, from starts that learned potentials proposed, and r²SCAN+rVV10, optB88-vdW and RPBE are single points on those structures. optB88-vdW is close kin to rev-vdW-DF2, so their agreement shows little, and RPBE has no dispersion, so it binds large fragments too weakly. A star marks what is adsorbed. Each fragment is alone in its cell on a clean face, where a film that grows is crowded and rough. Energies are electronic, with no zero-point energy unless they say so. The slab is Al48Cu24, with its lowest 30 atoms held, in a cell of 1.41 nm² by 22.5 Å, with a dipole correction. Its k-mesh is 2×2 shifted for structures and 3×3 shifted for energies, which are extrapolated from a Gaussian smearing of 0.2 eV. Each energy had a search for lower electronic states. rev-vdW-DF2's also tested for a magnet, and the other methods have spin only where it found one. Free molecules and solids were relaxed in rev-vdW-DF2 too, in cells and meshes of their own, and each method has one cutoff for them and the slab. Atoms count as bonded within 1.22 times the sum of their covalent radii plus 0.1 Å, and hollows of different stacking aren't told apart. Wavenumbers are with the slab held still, so by the reduced mass the stretch of a bond to one of its atoms is too low, by up to about half where that atom is much the lighter.", "search": "The learned potential PET-MAD relaxed 32 starts, which were made by docking it at random sites. It then tried 16 changes to the lowest. Another learned potential relaxed 48 more starts. DFT relaxed 4 of the proposed structures.", "known_errors": ["Against 9 binding energies of H, O and small molecules on Ru, Rh and Ir, derived from measurements, the mean absolute error was 0.33 eV (29% of the mean size) in rev-vdW-DF2, 0.49 (43%) in r²SCAN+rVV10, 0.33 (29%) in optB88-vdW and 0.29 (25%) in RPBE. In rev-vdW-DF2, all of them were too strong. RPBE's error is mostly that of NH₃ and two alkanes, which it binds too weakly or not at all. In rev-vdW-DF2, 7 differences between them of over 0.2 eV (0.61 on average) were 25% off, and 100% had the right sign. So rev-vdW-DF2 missed our pass mark (0.2 eV and 25%, with differences under 50% off and 85% right in sign). Trends between faces are barely tested. No measured case had a halogen, a precursor or a large ligand, or was on Mo or a compound.", "A random 75 early fragments were searched again, about three times as hard and from another seed. In rev-vdW-DF2 that found a state over 0.1 eV lower (3% of a mean formation energy) in 6 of them, by at most 0.8 eV. The larger ones among them had had about 50 to 65 starts on PET-MAD, where later ones have 112."], "formation_energy_eV": {"reaction": "H2O(g) → OH* + 0.5 H2(g)", "rev-vdW-DF2": -1.19, "r²SCAN+rVV10": -1.37, "optB88-vdW": -1.27, "RPBE": -0.86, "range": "0.51 eV, 43% of their mean size (0.18 eV without RPBE)", "signs": "agree"}, "in_rev-vdW-DF2": {"bonded": "O to 1 Al and 1 Cu", "bonds_to_the_slab_Å": {"O1–Al(s)": [1.78], "O1–Cu(s)": [2.16]}, "own_bonds_Å": {"O1–H2": 0.97}, "bader_charge_e": -0.81, "bader_charges_e": {"O1": -1.38, "H2": 0.57}, "work_function_eV": {"clean": 4.6, "with_it": 4.39}, "d_band_centre_of_the_bonded_atoms_when_clean_eV": -3.3, "largest_move_of_a_slab_atom_Å": 0.29, "wavenumbers_cm-1": "105 210 377 538 687 3692", "poses_and_their_eV_above_it_on_the_structures_mesh": [["O to 1 Al and 1 Cu", 0.0], ["O to 2 Al", 0.03], ["O to 1 Al and 1 Cu", 0.05], ["O to 2 Al", 0.28]], "structure_Å": "O1 0.00 0.00 1.21; H2 -0.45 -0.26 2.03; Cu(s) 0.62 -1.45 -0.27; Al(s) -0.75 0.99 -0.06"}, "run_times": ["a search for a fragment's poses with the learned potential PET-MAD (74 atoms): 112 s on 16 vCPUs (AMD EPYC).", "relaxations with a learned potential, and not DFT (74 atoms): 4 s on one shared H100.", "rev-vdW-DF2 relaxation of a slab, 5 runs (72 to 74 atoms): 53 to 254 s each on 16 vCPUs (AMD EPYC, Intel Xeon).", "rev-vdW-DF2 single point on a slab, with a search for lower electronic states, 4 runs (72 to 74 atoms): 18 to 402 s each on 16 vCPUs (AMD EPYC, Intel Xeon).", "r²SCAN+rVV10 single point on a slab, with a search for lower electronic states, 2 runs (72 to 74 atoms): 152 to 180 s each on 16 vCPUs (Intel Xeon).", "optB88-vdW single point on a slab, with a search for lower electronic states, 2 runs (72 to 74 atoms): 28 to 88 s each on 16 vCPUs (AMD EPYC, Intel Xeon).", "RPBE single point on a slab, with a search for lower electronic states, 2 runs (72 to 74 atoms): 21 to 34 s each on 16 vCPUs (AMD EPYC).", "rev-vdW-DF2 force constants of an adsorbate by finite differences in the DFT code (74 atoms): 150 s on 16 vCPUs (AMD EPYC)."]}